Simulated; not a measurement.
{"formula": "Sc6SbAs5", "space_group": "C2/m", "property": "electric field gradients and quadrupole couplings", "method": {"name": "r²SCAN", "program": "dft", "known_error": "In our tests on 74 crystals, 83 quadrupole couplings of various elements lay typically 10% from the measured ones, and within 25% four times in five, though small ones can be far off."}, "notes": ["Spin–orbit coupling is left out, which can move the gradients at and beside Sb. In our tests it moved some heavy elements' by next to nothing, and Bi's in Bi₂Se₃ by over half."], "caution": "Some of these results are doubtful; see the notes after them.", "structure": {"cell": {"a": 6.798, "b": 11.766, "c": 6.785, "beta": 109.56}, "sites": [["Sc", "4i", 0.2608, 0, 0.7451], ["Sc", "8j", 0.2414, 0.3271, 0.7433], ["Sb", "2a", 0, 0, 0], ["As", "2d", 0, 0.5, 0.5], ["As", "4g", 0, 0.333, 0], ["As", "4h", 0, 0.1634, 0.5]], "relaxed_in": "r²SCAN", "starting_structure": "a calculated one from the Alexandria database"}, "values": {"sites": null}, "ground_state": {"method": "r²SCAN", "program": "dft", "energy_above_hull_meV_per_atom": 20, "magnetic_order": "none"}, "notes_on_the_results": {"notes": ["The gradients are for atoms at rest. Vzz is the tensor's principal value of largest size, in 10²¹ V/m², and η its asymmetry. C_Q is the size of eQVzz/h, for ⁷⁵As, which has spin 3/2 and Q = +311 mb (Stone, IAEA, INDC(NDS)-0833, 2021). A site's number counts its element's sites in the structure's order. None is given as a value, since a gradient at As didn't settle.", "At As1, Vzz = −2.58 towards a neighbouring Sc and η = 0.10, so ⁷⁵As has C_Q = 19.4 MHz and its NQR line at 9.71 MHz.", "The gradient at As2 didn't settle, since its Vzz of about +0.16 changes by 0.09 on a coarser mesh of k-points.", "At As3, Vzz = +1.54 towards a neighbouring Sc and η = 0.09, so ⁷⁵As has C_Q = 11.6 MHz and its NQR line at 5.81 MHz. A coarser mesh of k-points changes it by 6%.", "By Löwdin's projections, As1's p orbital along the axis of Vzz holds 1.39 electrons, and the two across it 1.39 each on average; As3's p orbital along the axis of Vzz holds 1.38 electrons, and the two across it 1.39 each on average. These counts move charge from anions to cations, so they compare only between sites with like neighbours, and to about 0.03 electron. In our tests an imbalance of under 0.2 electron followed the gradient poorly.", "Vzz at other sites: Sc1 −0.46, Sc2 −0.49, Sb +0.37. Vzz at Sb is unsure, since it changes much with the k-points.", "At another element's site that isn't called unsure, a coarser mesh of k-points may change the gradient by up to a quarter, or by 0.04 × 10²¹ V/m² where it is small."]}, "run_times": {"this_property": ["r²SCAN single point with electric field gradients, 2 runs (12 atoms): 13 s (360 k-points) and 21 s (720 k-points) on 16 vCPUs (AMD EPYC).", "r²SCAN single point (12 atoms, 360 k-points): 22 s on 16 vCPUs (AMD EPYC).", "Together these used 15 vCPU-minutes."]}}